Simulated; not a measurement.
{"formula": "LaInSe2", "space_group": "Amm2", "property": "spontaneous polarisation and its reversal", "method": {"name": "r²SCAN+rVV10, with a search for a non-polar structure from which the Berry phase could be followed, at 0 K", "program": "The DFT code, with our own scripts for that search", "known_error": "The error of these figures isn't known, since our tests against measurement counted no such run."}, "notes": ["References were sought only in the crystal's primitive cell. An antipolar order that needs a larger cell wasn't tried, and could lie far lower, even below the crystal.", "The search can miss a real ferroelectric, as in our tests it did NaNO₂, which reverses by turning its groups."], "caution": "Some of these results are doubtful; see the notes after them.", "structure": {"cell": {"a": 4.424, "b": 4.167, "c": 11.365}, "sites": [["La", "2a", 0, 0, 0], ["In", "2b", 0.5, 0, 0.2112], ["Se", "2a", 0, 0, 0.7139], ["Se", "2b", 0.5, 0, 0.4428]], "relaxed_in": "r²SCAN+rVV10", "starting_structure": "a calculated one from the Alexandria database"}, "values": {"spontaneous_polarisation_μC_per_cm2": null, "switching_barrier_upper_bound_meV_per_atom": null, "polar_well_depth_upper_bound_meV_per_atom": null, "ideal_switching_field_upper_bound_MV_per_cm": null}, "ground_state": {"method": "r²SCAN+rVV10", "program": "dft", "energy_above_hull_meV_per_atom": 22, "magnetic_order": "none"}, "notes_on_the_results": {"notes": ["This run failed a check, so its figures are only in these notes, as calculated, and aren't given as values. The non-polar structure that was found is so distant that, without a firm path to it, it says little of the polar well.", "No polarisation or barrier is given. The reference is a non-polar structure halfway to the reversed crystal, but it has no gap, or one under 0.15 eV, in r²SCAN+rVV10 (whose gaps are usually too narrow). Each atom is taken straight to a nearby place of its kind in the reversed copy, so routes on which a group turns far, and most on which layers slide, aren't tried.", "Relaxed with its symmetry held, the reference has space group P2/m, and came out 158 meV per atom above the crystal.", "With its own axes and origin, it has a = 4.323 Å, b = 4.319 Å, c = 6.086 Å and beta = 96.81°, with La at 1a (0, 0, 0), In at 1h (0.5, 0.5, 0.5), Se at 1c (0, 0, 0.5) and Se at 1e (0.5, 0.5, 0).", "The search found only far references, which take a large shear, or a shift of over 1.2 Å for some atom or 0.56 Å as a root mean square. A real crystal may well not switch by so long a route.", "The remaining notes are on the crystal's structure and ground state.", "In r²SCAN+rVV10, a gap as narrow as this crystal's is often half the real one, or less."]}, "run_times": {"this_property": ["r²SCAN+rVV10 relaxation (4 atoms, 200 k-points, 8 steps): 37 s on 4 vCPUs (Intel Xeon).", "r²SCAN+rVV10 relaxation, 2 runs (4 atoms): 14 s (336 k-points, 6 steps) and 51 s (1,872 k-points, 7 steps) on 16 vCPUs (Intel Xeon).", "Together these used 20 vCPU-minutes."]}}